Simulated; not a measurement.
{"formula": "CaPd12", "space_group": "P6/mmm", "property": "plasma frequency and Fermi velocity", "method": {"name": "r²SCAN", "program": "The DFT code and BoltzTraP2 26.3.1", "known_error": "In our tests on 28 metals, its plasma frequencies missed the measured ones by 13% in the median and were mostly too high, most of all in the magnets Fe and FeSn, at 1.7 and 2.6 times the measured."}, "notes": ["BoltzTraP2 interpolated the bands from 3510 irreducible k-points. The sums over the Fermi surface are at 300 K, without spin–orbit coupling. The plasma frequency is Drude's, unscreened. All electrons are taken to have one mean free path λ, which isn't calculated. Correlations that make electrons heavier are left out."], "values": {"plasma_frequency_eV": 4.02, "rms_fermi_velocity_1e5_m_per_s": 2.91, "resistivity_times_mean_free_path_1e-16_ohm_m2": 9.69, "lowest_plasma_frequency_eV": 4.02, "highest_plasma_frequency_eV": 4.03, "resistivity_times_mean_free_path_along_best_axis_1e-16_ohm_m2": 8.16, "resistivity_times_mean_free_path_along_worst_axis_1e-16_ohm_m2": 10.7}, "structure": {"cell": {"a": 5.242, "c": 8.987}, "sites": [["Ca", "1a", 0, 0, 0], ["Pd", "2c", "1/3", "2/3", 0], ["Pd", "2d", "1/3", "2/3", 0.5], ["Pd", "2e", 0, 0, 0.3556], ["Pd", "6i", 0.5, 0, 0.2486]], "relaxed_in": "r²SCAN", "starting_structure": "a calculated one from the Open Quantum Materials Database"}, "ground_state": {"method": "r²SCAN", "program": "dft", "energy_above_hull_meV_per_atom": 95, "magnetic_order": "none"}, "notes_on_the_results": {"notes": ["The plasma frequency is 4.02 eV in the ab plane and 4.03 along c, with a root mean square of 4.02. On their own k-mesh, these sums have 1.20 states per eV and atom at the Fermi level.", "The resistivity times λ is 10.7 × 10⁻¹⁶ Ω m² in the ab plane and 8.16 along c, with a harmonic mean of 9.69."]}, "run_times": {"this_property": ["r²SCAN single point with band energies (13 atoms, 320 k-points, bands at 48 k-points): 23 s on 4 vCPUs (Intel Xeon).", "r²SCAN single point with band energies, 16 runs (13 atoms, 320 k-points): from 19 s (bands at 105 k-points) to 76 s (bands at 520 k-points) on 16 vCPUs (Intel Xeon), summing to 8.9 min.", "BoltzTraP2, band interpolation and Boltzmann transport, 5 runs (13 atoms, 14 bands): from 5 s (48 irreducible k-points) to 25 s (1,320 irreducible k-points) on 4 vCPUs, summing to 53 s.", "BoltzTraP2, band interpolation and Boltzmann transport (13 atoms, 14 bands, 3,510 irreducible k-points): 91 s on 32 vCPUs (AMD EPYC).", "Together these used 3.3 vCPU-hours."]}}